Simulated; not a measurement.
{"formula": "C16H20O3S", "space_group": "Cc", "property": "relaxed structure and formation energy", "method": {"name": "r²SCAN+rVV10", "program": "dft", "known_error": "On molecular and organic crystals with hydrogen in our tests, none with a Hubbard U, it put 14 formation energies 0.1 eV per atom below their measured enthalpies, and made volumes 5% too small, on average. Its competing phases and elements may have used any of our builds. Put on one zero, their energies agreed within 0.13 meV per atom in nine of ten, but about one magnetic run in fifty ended in another state."}, "notes": ["The hull is built from a list of measured and predicted phases of these elements, in the same method. Most of those were relaxed by a learned potential and then loosely by DFT, which in a few left the potential's cell as it was.", "The formation energy leaves out zero-point energy, which matters with so much hydrogen.", "The cohesive energy is relative to free atoms, and not to free molecules.", "An organic compound can lie far above the hull and still keep, since its bonds change only over high barriers.", "The groups are judged by their atoms' distances, and leave out bonds to metals.", "A label such as C1 counts that element's sites, in the structure's order.", "The formation energy is relative to graphite, H₂ molecules, O₂ molecules and orthorhombic S₈.", "Our list of phases has no other structure of this formula, so none was compared.", "In a crystal of molecules, the gap in r²SCAN+rVV10 was typically 35 to 45% narrower than by G₀W₀ in our tests."], "values": {"formation_energy_eV_per_atom": -0.218, "energy_above_hull_meV_per_atom": 134, "cohesive_energy_eV_per_atom": 4.76, "band_gap_eV": 3.03, "gap_is_direct": true, "least_direct_gap_eV": 3.03, "density_g_per_cm3": 1.34, "volume_Å3_per_atom": 9.03, "magnetic_order": "none", "covalent_groups_of_non_metals_per_formula_unit": {"C16H20O3S": 1}, "dimensions_of_bonding": 0, "is_polar": true, "nearest_neighbours_Å": {"H–O": 0.98, "C–H": 1.08, "C–O": 1.34, "C–C": 1.37, "O–S": 1.45}, "neighbours": {"C1, C5, C7, C9, C10 and C16": "1 H at 1.08 Å and 2 C at 1.37 to 1.42 Å (C–C–C 119 to 121°)", "C2 and C15": "3 C at 1.41 to 1.43 Å", "C3": "1 O at 1.34 Å and 2 C at 1.38 and 1.42 Å", "C4": "3 H at 1.09 Å and 1 C at 1.52 Å", "C6, C8, C11 and C13": "2 H at 1.09 to 1.10 Å (107 to 108° apart) and 2 C at 1.52 Å (C–C–C 112 to 113°)", "C12": "2 C at 1.38 and 1.41 Å (122° apart) and 1 S at 1.76 Å", "C14": "2 H at 1.09 Å (109° apart), 1 C at 1.52 Å and 1 S at 1.78 Å (C–C–S 109°)", "H1, H2, H3, H4, H5, H6, H7, H8, H9, H10, H11, H12, H13, H14, H16, H17, H18, H19 and H20": "1 C at 1.08 to 1.10 Å", "H15": "1 O at 0.98 Å, facing 1 O at 1.74 Å (O–H···O 177°)", "O1 and O3": "1 S at 1.45 to 1.46 Å", "O2": "1 H at 0.98 Å and 1 C at 1.34 Å", "S": "2 O at 1.45 and 1.46 Å (117° apart) and 2 C at 1.76 and 1.78 Å"}, "lowest_mixture_of_other_formulas": [{"formula": "CH4", "space_group": "I-43m", "share_of_atoms": 0.438, "formation_energy_eV_per_atom": -0.258, "structure_is_from": "the Materials Project"}, {"formula": "C", "share_of_atoms": 0.312}, {"formula": "H2O", "space_group": "R-3", "share_of_atoms": 0.225, "formation_energy_eV_per_atom": -1.067, "structure_is_from": "the Materials Project"}, {"formula": "S", "share_of_atoms": 0.025}], "energy_above_that_mixture_meV_per_atom": 134}, "structure": {"cell": {"a": 5.503, "b": 15.476, "c": 17.063, "beta": 96.19}, "sites": [["C", "4a", 0, -0.0008, 0], ["C", "4a", 0.0396, 0.058, 0.1331], ["C", "4a", 0.0835, 0.1211, 0.2639], ["C", "4a", 0.1095, 0.2706, 0.9674], ["C", "4a", 0.1236, 0.0044, 0.0741], ["C", "4a", 0.1509, 0.3367, 0.1043], ["C", "4a", 0.1683, 0.0665, 0.2088], ["C", "4a", 0.1743, 0.3983, 0.2415], ["C", "4a", 0.1939, 0.4, 0.5382], ["C", "4a", 0.2351, 0.3401, 0.673], ["C", "4a", 0.2472, 0.2704, 0.0495], ["C", "4a", 0.2843, 0.4518, 0.4826], ["C", "4a", 0.2873, 0.336, 0.1868], ["C", "4a", 0.2939, 0.3918, 0.3261], ["C", "4a", 0.3188, 0.394, 0.6144], ["C", "4a", 0.3633, 0.3322, 0.7458], ["H", "4a", -0.021, 0.3836, 0.2402], ["H", "4a", 0.0648, 0.042, 0.4552], ["H", "4a", 0.0266, 0.364, 0.5233], ["H", "4a", 0.0668, 0.3046, 0.6589], ["H", "4a", 0.1338, 0.332, 0.9379], ["H", "4a", 0.1612, 0.4014, 0.0785], ["H", "4a", 0.174, 0.219, 0.9312], ["H", "4a", 0.1909, 0.4646, 0.2204], ["H", "4a", 0.2343, 0.2063, 0.0761], ["H", "4a", 0.2902, 0.0324, 0.5883], ["H", "4a", 0.2832, 0.2706, 0.2113], ["H", "4a", 0.2901, 0.3258, 0.3488], ["H", "4a", 0.3379, 0.0317, 0.2231], ["H", "4a", 0.3003, 0.2912, 0.791], ["H", "4a", 0.3551, 0.1011, 0.3426], ["H", "4a", 0.4419, 0.2829, 0.0456], ["H", "4a", 0.4802, 0.3527, 0.1841], ["H", "4a", 0.4135, 0.2388, 0.4703], ["H", "4a", 0.4821, 0.4155, 0.3333], ["H", "4a", 0.4567, 0.1766, 0.6085], ["O", "4a", 0.1293, 0.456, 0.859], ["O", "4a", 0.2023, 0.1344, 0.336], ["O", "4a", 0.3869, 0.0843, 0.8902], ["S", "4a", 0.1244, 0.4553, 0.3879]], "relaxed_in": "r²SCAN+rVV10", "before_relaxation": {"source": "a measured one from the Crystallography Open Database", "space_group": "Cc", "cell": {"a": 5.619, "b": 15.867, "c": 17.189, "beta": 96.58}, "sites": [["C", "4a", 0, 0.0057, 0], ["C", "4a", 0.0433, 0.06, 0.133], ["C", "4a", 0.0874, 0.1171, 0.2642], ["C", "4a", 0.1225, 0.2772, 0.9693], ["C", "4a", 0.1243, 0.0102, 0.0732], ["C", "4a", 0.1609, 0.3387, 0.1066], ["C", "4a", 0.1713, 0.067, 0.2089], ["C", "4a", 0.1783, 0.396, 0.2438], ["C", "4a", 0.201, 0.3979, 0.54], ["C", "4a", 0.2451, 0.3432, 0.6756], ["C", "4a", 0.2573, 0.2756, 0.0516], ["C", "4a", 0.2876, 0.4466, 0.4835], ["C", "4a", 0.2931, 0.3369, 0.1891], ["C", "4a", 0.2971, 0.3904, 0.3279], ["C", "4a", 0.3263, 0.3935, 0.6156], ["C", "4a", 0.3733, 0.337, 0.7478], ["H", "4a", 0.0133, 0.3824, 0.2425], ["H", "4a", 0.0556, 0.029, 0.4608], ["H", "4a", 0.0563, 0.3672, 0.5281], ["H", "4a", 0.0986, 0.3132, 0.6652], ["H", "4a", 0.1466, 0.3301, 0.9455], ["H", "4a", 0.1724, 0.3937, 0.0855], ["H", "4a", 0.1806, 0.2334, 0.9388], ["H", "4a", 0.1894, 0.4522, 0.2256], ["H", "4a", 0.2471, 0.2206, 0.0727], ["H", "4a", 0.2686, 0.021, 0.584], ["H", "4a", 0.2921, 0.2811, 0.2091], ["H", "4a", 0.3052, 0.3332, 0.3444], ["H", "4a", 0.3163, 0.0365, 0.2212], ["H", "4a", 0.3181, 0.3019, 0.7867], ["H", "4a", 0.3441, 0.0962, 0.3424], ["H", "4a", 0.4217, 0.2874, 0.0483], ["H", "4a", 0.4552, 0.353, 0.1872], ["H", "4a", 0.4563, 0.2309, 0.4723], ["H", "4a", 0.4557, 0.4119, 0.3311], ["H", "4a", 0.4961, 0.1728, 0.6093], ["O", "4a", 0.1251, 0.4638, 0.8622], ["O", "4a", 0.2062, 0.128, 0.3375], ["O", "4a", 0.3982, 0.0911, 0.8919], ["S", "4a", 0.1272, 0.4498, 0.3896]]}}, "measured": ["Measured at 173 K: a = 5.619 Å, b = 15.867 Å, c = 17.189 Å and β = 96.58° (Kowalik et al., Chemical Communications, 1999; COD 7110664). The relaxed volume is 5.1% smaller. In the measured cell, the relaxed fractional coordinates put every atom but H within 0.14 Å of its measured place, and every H within 0.26 Å. A measured place of H is often rough, above all where it was found with X-rays, which hardly see H and put it too near the atom that it is bonded to."], "notes_on_the_results": {"notes": ["DFT reaches this structure both by itself and after a learned potential has taken the relaxation's first steps. No distortion of lower symmetry was looked for, except any that an order of spins or orbitals brings, so the crystal may be unstable against one.", "Its volume ends 5% smaller than in the measured structure from which it began. The calculation leaves out thermal and zero-point expansion.", "The strongest bonds, judged by their lengths, form separate C₁₆H₂₀O₃S groups, and the shortest contact between those is H–O at 1.74 Å. Between atoms other than H it is O–O at 2.73 Å.", "No moments survive from a start with parallel spins.", "The band gap is direct, at the zone-boundary point k = (0.5, 0.5, 0). Here k is in the reciprocal axes of the conventional cell."]}, "run_times": {"relaxation_and_ground_state": ["The learned potential PET-MAD, first guess at the structure, which DFT may not use (80 atoms): 58 s on 4 vCPUs (Intel Xeon).", "r²SCAN+rVV10 single point, 2 runs (80 atoms, 12 k-points, spin-polarised): 15 to 28 s each on 16 vCPUs.", "r²SCAN+rVV10 relaxation, 3 runs (80 atoms): from 32 s (12 k-points, 14 steps) to 67 s (75 k-points, 2 steps) on 16 vCPUs, summing to 2.6 min.", "r²SCAN+rVV10 single point with band energies, 3 runs (80 atoms, 12 k-points): from 17 s (bands at 24 k-points) to 26 s (bands at 30 k-points) on 16 vCPUs (AMD EPYC), summing to 66 s.", "Together these used 75 vCPU-minutes."]}}